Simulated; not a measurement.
{"formula": "CdGeP2", "space_group": "I-42d", "property": "the gap in a hybrid made for molecules, with unscreened exchange at long range", "method": {"name": "a long-range corrected hybrid, starting from the crystal as relaxed in r²SCAN", "program": "dft", "settings": {"hybrid": "LC-wPBE"}, "run_in": "LC-ωPBE", "as_run": ["The DFT code calculated the crystal as relaxed in r²SCAN, with no atom moved, in LC-ωPBE, which has no exact exchange at short range and 100% at long range, on PBE."], "in_general": "CAM-B3LYP (Yanai et al., 2004) and LC-ωPBE (Vydrov and Scuseria, 2006) lack a crystal's screening. Spin–orbit coupling and zero-point motion are left out. Allowing for those, in our tests CAM-B3LYP's gaps were 1 to 3 eV too wide in semiconductors and main-group oxides, and LC-ωPBE's 4 to 5, reaching 5 and 7 with partly filled d shells. CAM-B3LYP was within about 1 eV in alkali halides and alkaline-earth fluorides. The DFT code gives the levels and the moments. Our own scripts find the band edges, taking levels between the k-mesh's points from a like hybrid of shorter range."}, "notes": ["The DFT code calculated the crystal as relaxed in r²SCAN, with no atom moved, in LC-ωPBE, which has no exact exchange at short range and 100% at long range, on PBE."], "values": {"band_gap_by_LC-ωPBE_in_eV": 6.26}, "structure": {"cell": {"a": 5.76, "c": 10.828}, "sites": [["Cd", "4a", 0, 0, 0], ["Ge", "4b", 0, 0, 0.5], ["P", "8d", 0.2834, 0.25, 0.125]], "relaxed_in": "r²SCAN", "starting_structure": "a measured one from the Crystallography Open Database"}, "notes_on_the_results": {"notes": ["Band gap (LC-ωPBE): 6.26 eV, direct, at Γ. r²SCAN's own gap is 1.25 eV, and direct."]}, "run_times": {"this_calculation": ["LC-ωPBE single point (8 atoms, 75 k-points): 20 s on 16 vCPUs (AMD EPYC).", "The DFT code, double-range-separated hybrid single point with band energies (8 atoms, 75 k-points, bands at 3 k-points): 29 s on 16 vCPUs (AMD EPYC).", "Together these used 13 vCPU-minutes."]}}